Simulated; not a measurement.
{"material": "amorphous SiO₂/largely crystalline HfO₂ with an oxide layer of 75% Ba and 25% Yb", "family": "dipole layers between amorphous silica and largely crystalline hafnia", "design": {"dopant": "Yb", "codopant": "Ba", "share": 75}, "added_cations_1e14_per_cm2": {"Ba": 5.44, "Yb": 1.81}, "method": "Learned potentials made this structure. NEP89 quenched the two films, and PET-MAD relaxed them, and then, with every mass set to 25 u, melted the middle of the stack at 5000 K, held it at 3200 K for 4.5 ps, cooled it to 1400 K in 9 ps and then to 100 K, and relaxed it. r²SCAN in VASP at 420 eV (PAW, Γ point, dipole correction) then relaxed it for up to 12 steps, towards 0.12 eV/Å. Atoms tagged 0 stayed where the potentials put them, and those tagged 2 moved as one body. A threshold shift is the vacuum step of a blank, which is the same stack with a layer of HfO₂, less this stack's. The learned potential is poor for open 4f shells, so it melted Lu in place of Yb, and only the DFT relaxation tells the two apart. There Yb is trivalent, with its 4f electrons held in the core, so their levels are left out of the gap. Our DFT code has no PAW file of Eu, Gd or Yb with 4f in the core, so VASP calculated these cells. The undoped ones are our DFT code's.", "check_against_measurements": "This method missed its check: for six elements, differences between mean shifts were 0.32 V off, where 0.25 was allowed and predicting no change gives 0.44. That supports a large change's direction, and not its size. The other quantities are unchecked. No measured shift was compared for Ba. No measured shift was compared for Yb.", "limits": "There is no silicon channel, gate metal or fixed charge, and the layer was put at the interface by hand. The potentials have no explicit long-range electrostatics. PET-MAD's energies favour large dipoles more than r²SCAN's do, so it probably exaggerates differences between layers. The slab's free faces can set its gap. The melt's height is fixed by an assumed volume for each oxide, which the added thickness mostly repeats.", "note": "This is one small glass. Its step scatters from glass to glass by 0.6 to 1.2 V, depending on the layer, so only the mean of many is a prediction. A state's shares are of its weight inside VASP's PAW spheres, and another division would give other shares.", "zero_of_the_shifts": "The blank only adds HfO₂ to HfO₂, which should shift nothing, yet its vacuum step lies 0.26 ± 0.05 V from that of the stack with no layer, for an unknown cause. So the zero of these shifts is unsure by about that much, and those from the blank were mostly more negative than the measured ones.", "threshold_shift_of_all_cells_V": {"mean": -1.179, "standard_error": 0.086, "cells": 127, "mean_from_the_stack_with_no_layer": -0.911}, "r2SCAN": {"vacuum_step_hafnia_less_silica_eV": -0.605, "slab_gap_eV": 4.239, "highest_filled_state_shares": {"Si": 0.01, "O": 0.88, "Hf": 0.01, "Ba": 0.06, "Yb": 0.04}, "lowest_empty_state_shares": {"Si": 0.13, "O": 0.44, "Hf": 0.25, "Ba": 0.11, "Yb": 0.07}, "threshold_shift_V": -1.021, "largest_force_left_eV_per_angstrom": 0.187, "dopants": {"Ba": {"effective_coordination_number": 5.8, "oxygen_bond_angstrom": 2.697, "share_of_its_oxygens_on_Si": 0.54, "share_of_its_oxygens_on_Hf": 0.54}, "Yb": {"effective_coordination_number": 4.64, "oxygen_bond_angstrom": 2.149, "share_of_its_oxygens_on_Si": 0.67, "share_of_its_oxygens_on_Hf": 0.22}}, "Si_O_Si_bridges": 42, "oxygens_on_one_Si": 12, "O_O_bonds": 0}, "structure_from_the_learned_potentials": {"cell_angstrom": [10.5, 10.5, 30.0], "elements": "Si Si O O Si O O Si O Si Si Si O O O O Si Si O O O O Si O O O O O Si O Si O O O O O Si O Si O Si O O O O O O O O O Si O Si Si Si Si O Si O O O O O Si Si O O O O O O Si O O O O O O Hf O O O O O Hf O O Hf O Hf O O Hf O O O Hf Hf O Hf Hf O O Hf O O O O Hf Hf O Hf Hf Hf O O O O Hf O O O O O O O Hf O Hf Hf O O Hf O O O O Hf Hf Hf O Hf O O Ba O O O O O O Ba Ba Ba O O Yb O Ba Yb Ba", "tags": "10011110111001011101001010100101101010011100011111101000111000010011101011221221211222222111112112122221121222212121111222111111212221212121112211111111111111111", "positions_angstrom": [[8.037, 4.864, 15.251], [10.06, 7.42, 6.506], [2.42, 7.739, 7.644], [3.6, 5.852, 11.254], [9.997, 9.591, 13.232], [0.533, 3.741, 9.508], [6.23, 5.673, 10.402], [6.4, 3.985, 7.052], [5.652, 9.989, 10.776], [2.024, 0.95, 12.444], [7.731, 1.115, 12.533], [7.18, 6.887, 6.199], [9.618, 8.591, 7.557], [2.014, 0.753, 10.821], [2.889, 2.609, 8.568], [0.793, 9.152, 9.869], [10.402, 5.031, 10.294], [7.51, 4.83, 9.776], [6.654, 5.325, 6.109], [10.114, 4.426, 11.812], [2.307, 5.9, 5.848], [6.117, 7.909, 5.469], [4.926, 4.915, 11.194], [0.992, 3.598, 7.042], [4.408, 3.837, 10.111], [8.722, 7.001, 5.64], [0.679, 6.461, 10.425], [6.251, 1.048, 8.616], [8.091, 9.01, 7.922], [5.275, 4.318, 12.621], [3.432, 8.661, 8.494], [3.317, 0.365, 13.218], [8.798, 2.324, 12.886], [0.709, 1.144, 8.49], [7.69, 3.771, 11.02], [4.889, 4.062, 7.621], [8.674, 3.814, 12.289], [2.571, 5.163, 8.323], [4.986, 8.916, 6.094], [3.675, 8.088, 9.953], [1.538, 0.048, 9.439], [10.029, 8.415, 12.014], [0.806, 8.001, 5.602], [0.138, 6.085, 7.266], [6.625, 2.439, 6.471], [7.556, 3.408, 15.819], [7.652, 1.128, 10.909], [8.371, 4.736, 13.6], [8.497, 10.237, 12.973], [8.938, 5.599, 9.8], [3.538, 7.446, 11.423], [2.778, 10.134, 8.487], [0.747, 7.987, 11.02], [1.266, 2.675, 8.377], [3.678, 4.028, 8.688], [6.469, 0.862, 6.991], [2.086, 7.981, 11.955], [8.338, 2.245, 16.741], [6.286, 1.261, 13.244], [7.447, 4.266, 8.251], [7.717, 10.283, 6.935], [4.834, 8.659, 7.7], [3.55, 8.438, 5.407], [6.78, 0.182, 9.917], [1.484, 5.181, 7.097], [7.299, 7.582, 7.685], [2.174, 2.522, 12.828], [7.836, 9.51, 9.42], [9.994, 8.822, 14.6], [5.354, 0.035, 6.066], [4.68, 7.817, 12.463], [2.321, 7.546, 6.029], [10.437, 7.863, 20.765], [9.438, 5.175, 16.047], [3.633, 4.394, 24.542], [6.078, 7.888, 24.59], [7.875, 9.592, 18.918], [6.398, 6.136, 22.777], [7.515, 0.888, 23.057], [10.018, 1.112, 20.056], [3.677, 6.133, 22.581], [9.571, 1.6, 15.961], [7.741, 6.108, 18.837], [8.932, 9.636, 22.581], [7.515, 4.387, 23.063], [8.886, 7.888, 24.538], [3.632, 0.889, 24.533], [2.266, 7.885, 23.059], [6.073, 0.884, 24.582], [10.357, 4.713, 17.85], [2.658, 9.408, 18.73], [7.712, 0.788, 20.958], [9.311, 9.675, 20.352], [4.7, 1.167, 19.78], [8.88, 0.89, 24.534], [5.515, 9.398, 19.98], [9.117, 6.219, 20.436], [10.18, 6.136, 24.166], [7.758, 4.575, 20.96], [2.266, 4.387, 23.064], [4.931, 9.634, 24.161], [6.397, 2.638, 22.775], [1.152, 9.637, 22.779], [3.448, 3.663, 16.855], [5.133, 4.508, 17.572], [6.077, 4.383, 24.593], [0.634, 0.253, 12.996], [8.925, 2.641, 22.581], [4.929, 6.135, 24.169], [2.263, 0.888, 23.062], [3.676, 2.644, 22.583], [6.278, 4.627, 19.22], [7.518, 7.886, 23.063], [8.896, 2.761, 20.36], [1.147, 6.136, 22.772], [7.04, 2.722, 19.445], [10.451, 9.304, 18.647], [7.855, 7.857, 20.884], [6.599, 0.721, 19.328], [8.884, 4.394, 24.539], [3.679, 9.634, 22.577], [1.146, 2.637, 22.772], [2.696, 7.894, 20.887], [2.468, 6.265, 18.784], [10.109, 4.38, 19.924], [7.202, 1.208, 17.322], [3.625, 9.845, 20.395], [2.811, 2.684, 18.548], [10.179, 9.636, 24.168], [3.501, 5.914, 20.435], [0.828, 7.884, 24.589], [0.822, 0.888, 24.591], [4.928, 2.637, 24.168], [2.312, 4.349, 20.979], [0.827, 4.384, 24.589], [6.047, 8.193, 17.309], [3.636, 7.887, 24.531], [6.547, 7.904, 19.153], [10.177, 2.637, 24.166], [1.301, 7.89, 19.231], [2.411, 0.885, 20.957], [3.375, 2.648, 20.409], [6.402, 9.635, 22.769], [8.926, 6.138, 22.581], [5.235, 10.424, 16.195], [3.863, 2.067, 15.793], [5.993, 8.957, 14.391], [10.288, 6.606, 18.487], [9.09, 3.062, 18.012], [5.303, 6.479, 19.779], [7.119, 6.154, 15.254], [0.96, 0.965, 17.843], [7.366, 7.427, 12.796], [0.485, 3.345, 14.503], [4.761, 4.146, 20.406], [3.409, 4.512, 14.997], [4.106, 2.909, 13.77], [1.354, 3.974, 16.874], [8.785, 8.158, 16.619], [5.088, 9.933, 12.763], [4.744, 6.79, 15.463]]}, "structure_after_r2SCAN": {"cell_angstrom": [10.5, 10.5, 30.0], "elements": "Si Si O O Si O O Si O Si Si Si O O O O Si Si O O O O Si O O O O O Si O Si O O O O O Si O Si O Si O O O O O O O O O Si O Si Si Si Si O Si O O O O O Si Si O O O O O O Si O O O O O O Hf O O O O O Hf O O Hf O Hf O O Hf O O O Hf Hf O Hf Hf O O Hf O O O O Hf Hf O Hf Hf Hf O O O O Hf O O O O O O O Hf O Hf Hf O O Hf O O O O Hf Hf Hf O Hf O O Ba O O O O O O Ba Ba Ba O O Yb O Ba Yb Ba", "tags": "10011110111001011101001010100101101010011100011111101000111000010011101011221221211222222111112112122221121222212121111222111111212221212121112211111111111111111", "positions_angstrom": [[8.126, 5.151, 15.225], [10.06, 7.42, 6.506], [2.42, 7.739, 7.644], [3.604, 5.867, 11.271], [10.024, 9.653, 13.2], [0.535, 3.758, 9.492], [6.215, 5.699, 10.352], [6.4, 3.985, 7.052], [5.683, 9.966, 10.735], [2.0, 1.071, 12.424], [7.747, 1.186, 12.527], [7.18, 6.887, 6.199], [9.618, 8.591, 7.557], [2.038, 0.808, 10.802], [2.889, 2.609, 8.568], [0.791, 9.189, 9.86], [10.405, 5.06, 10.26], [7.517, 4.858, 9.767], [6.654, 5.325, 6.109], [10.137, 4.483, 11.783], [2.307, 5.9, 5.848], [6.117, 7.909, 5.469], [4.939, 4.941, 11.182], [0.992, 3.598, 7.042], [4.397, 3.857, 10.114], [8.722, 7.001, 5.64], [0.666, 6.499, 10.379], [6.251, 1.048, 8.616], [8.091, 9.01, 7.922], [5.317, 4.34, 12.595], [3.432, 8.661, 8.494], [3.34, 0.561, 13.192], [8.777, 2.406, 12.899], [0.709, 1.144, 8.49], [7.715, 3.847, 11.038], [4.889, 4.062, 7.621], [8.703, 3.895, 12.314], [2.571, 5.163, 8.323], [4.986, 8.916, 6.094], [3.671, 8.084, 9.948], [1.548, 0.073, 9.443], [10.012, 8.458, 11.989], [0.806, 8.001, 5.602], [0.138, 6.085, 7.266], [6.625, 2.439, 6.471], [7.542, 3.785, 15.873], [7.654, 1.176, 10.896], [8.476, 4.873, 13.6], [8.531, 10.315, 12.951], [8.944, 5.627, 9.752], [3.508, 7.461, 11.423], [2.778, 10.134, 8.487], [0.716, 8.017, 10.99], [1.266, 2.675, 8.377], [3.678, 4.028, 8.688], [6.469, 0.862, 6.991], [2.049, 7.984, 11.927], [8.411, 2.654, 16.736], [6.286, 1.302, 13.214], [7.447, 4.266, 8.251], [7.717, 10.283, 6.935], [4.834, 8.659, 7.7], [3.55, 8.438, 5.407], [6.813, 0.201, 9.912], [1.484, 5.181, 7.097], [7.299, 7.582, 7.685], [2.099, 2.643, 12.795], [7.878, 9.538, 9.415], [10.055, 8.902, 14.574], [5.354, 0.035, 6.066], [4.625, 7.885, 12.464], [2.321, 7.546, 6.029], [10.239, 8.297, 20.708], [9.51, 5.48, 16.054], [3.459, 4.829, 24.422], [5.904, 8.324, 24.47], [7.677, 10.007, 18.862], [6.224, 6.572, 22.657], [7.341, 1.324, 22.937], [9.848, 1.527, 20.016], [3.503, 6.568, 22.461], [9.642, 2.082, 15.898], [7.571, 6.544, 18.745], [8.758, 10.071, 22.46], [7.341, 4.823, 22.943], [8.712, 8.324, 24.418], [3.458, 1.324, 24.412], [2.092, 8.321, 22.939], [5.899, 1.319, 24.462], [10.452, 5.12, 17.89], [2.428, 9.837, 18.704], [7.553, 1.222, 20.848], [9.121, 10.108, 20.268], [4.706, 1.6, 20.176], [8.706, 1.326, 24.414], [5.204, 9.889, 19.431], [8.936, 6.653, 20.338], [10.006, 6.571, 24.046], [7.586, 5.006, 20.843], [2.092, 4.823, 22.944], [4.757, 10.069, 24.041], [6.223, 3.074, 22.655], [0.978, 10.072, 22.659], [3.506, 3.862, 16.768], [5.047, 4.935, 17.434], [5.903, 4.819, 24.473], [0.663, 0.286, 12.933], [8.751, 3.077, 22.461], [4.755, 6.57, 24.049], [2.089, 1.324, 22.942], [3.502, 3.08, 22.463], [6.144, 5.072, 19.131], [7.344, 8.321, 22.943], [8.756, 3.202, 20.243], [0.973, 6.571, 22.652], [6.914, 3.178, 19.282], [10.246, 9.711, 18.586], [7.634, 8.277, 20.78], [6.441, 1.164, 19.256], [8.71, 4.829, 24.419], [3.505, 10.069, 22.457], [0.972, 3.072, 22.652], [2.534, 8.325, 20.798], [2.18, 6.627, 18.76], [9.978, 4.839, 19.918], [7.303, 1.598, 17.304], [3.461, 10.293, 20.317], [2.992, 2.849, 18.425], [10.005, 10.071, 24.048], [3.338, 6.34, 20.345], [0.654, 8.319, 24.469], [0.648, 1.324, 24.471], [4.754, 3.072, 24.048], [2.188, 4.743, 20.864], [0.653, 4.82, 24.469], [6.06, 8.429, 17.112], [3.462, 8.322, 24.411], [6.381, 8.33, 19.015], [10.003, 3.072, 24.046], [1.108, 8.327, 19.195], [2.23, 1.329, 20.829], [3.306, 3.056, 20.352], [6.228, 10.07, 22.649], [8.752, 6.574, 22.461], [5.625, 10.721, 15.966], [4.094, 2.27, 15.753], [6.092, 9.066, 14.214], [10.114, 7.014, 18.435], [9.165, 3.464, 18.015], [5.101, 6.936, 19.623], [7.216, 6.442, 15.116], [0.868, 1.366, 17.872], [7.411, 7.548, 12.68], [0.673, 3.914, 14.462], [4.616, 4.614, 20.287], [3.289, 4.584, 14.859], [4.096, 2.952, 13.721], [1.45, 4.318, 16.938], [8.742, 8.36, 16.584], [5.048, 9.995, 12.683], [4.795, 6.978, 15.399]]}, "run_times": ["melt and quench of 2 cells with the learned potential PET-MAD, 64 runs (161 atoms): 2,278 to 5,481 s each on 4 vCPUs (AMD EPYC, Intel Xeon).", "r²SCAN relaxation in VASP, 127 runs (161 atoms): 1,347 to 9,140 s each on 16 vCPUs (AMD EPYC, Intel Xeon).", "HSE06 single point in VASP, 4 runs (161 atoms): 1,898 to 2,344 s each on 16 vCPUs (AMD EPYC)."]}